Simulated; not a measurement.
{"formula": "Nb3Fe3N", "space_group": "Fd-3m", "property": "surface energy and work function", "of": {"face": "(1 1 0)", "terminations": ["Nb2Fe3N, with Fe at 1.29 Å beneath it as cut", "Fe, with 2 Nb at 0.25 Å beneath it as cut"]}, "method": {"name": "r²SCAN on a slab", "program": "dft", "known_error": "In our r²SCAN tests on four faces of Fe and Ni, work functions were 0.25 to 1.0 eV too low, and Fe's mean surface energy matched measurement; other magnets' are untested."}, "notes": ["The slab was started in the crystal's magnetic order, and no other was tried at the face.", "The surface stress is rough: in our test on one face of a metal, it went from 0.8 to 1.9 N/m with the mesh and the thickness.", "The moments are sizes, for each element's outermost atoms, however deep those lie. Each is within a sphere whose radius is about 0.4 of its atom's shortest bond, so a change in that bond at the face changes the value by that alone.", "The cut breaks 21.6 Nb–Nb (3.02 to 3.08 Å), 19.4 Nb–Fe (2.76 to 2.93 Å), 15.1 Fe–Fe (2.45 to 2.58 Å) and 6.5 Nb–N (2.16 Å) bonds per nm², for the two new faces together.", "The slab's two sides differ, so its energy and stress are their means, and any pair of numbers is in the order of the terminations.", "The slab is bare and stoichiometric. A learned potential (PET-OMat) chose its cut and starting positions, from which r²SCAN relaxed it, with its middle held. A reconstruction may have been missed, and no other thickness was tried.", "The remaining notes are on the crystal's structure and ground state.", "r²SCAN can give a metal moments that are too large, or that the real one lacks, and can choose the wrong order."], "structure": {"origin_choice": 2, "cell": {"a": 11.442}, "sites": [["Nb", "48f", 0.4348, 0.125, 0.125], ["Fe", "16c", 0, 0, 0], ["Fe", "32e", 0.2048, 0.2048, 0.2048], ["N", "16d", 0.5, 0.5, 0.5]], "relaxed_in": "r²SCAN", "starting_structure": "a calculated one from the Materials Project", "slab": {"atoms": 84, "thickness_A": 12.1, "surface_cell": {"a": 8.09, "b": 11.44, "gamma": 90.0}}}, "values": {"mean_surface_energy_J_per_m2": 2.67, "work_function_eV": [3.76, 3.8], "mean_tensile_surface_stress_averaged_over_directions_N_per_m": 1.9, "outer_atoms_move_out_from_slab_middle_A": [{"Fe": -0.05, "Nb": -0.15, "N": -0.08}, {"Fe": -0.07}], "moment_within_spheres_of_topmost_atoms_μB": [{"Fe": 2.91}, {"Fe": 3.0}], "their_moment_within_spheres_in_the_crystal_μB": [{"Fe": 2.71}, {"Fe": 2.74}]}, "ground_state": {"method": "r²SCAN", "program": "dft", "energy_above_hull_meV_per_atom": 0, "magnetic_order": "ferromagnetic"}, "notes_on_the_results": {"notes": ["Another cut of this face gives 2.65 J/m², as the mean of its two sides."]}, "run_times": {"this_property": ["The learned potential PET-OMat, first guess at the structure, which DFT may not use (28 atoms): 11 s on 4 vCPUs (Intel Xeon).", "The learned potential PET-OMat, screening and relaxations of candidate slabs, 3 runs (at most 96 atoms): from 68 s (1 face) to 2.1 min (4 faces) on 16 vCPUs (AMD EPYC), summing to 4.6 min.", "r²SCAN relaxation in a fixed cell, 6 runs (spin-polarised, cell with vacuum): from 2.3 min (56 atoms, 25 k-points, 7 steps) to 12 min (84 atoms, 20 k-points, 6 steps) on 16 vCPUs (AMD EPYC), summing to 30 min.", "r²SCAN single point, 3 runs (spin-polarised): from 13 min (28 atoms, 588 k-points) to 33 min (28 atoms, 490 k-points) on 4 vCPUs, summing to 75 min.", "r²SCAN single point, 6 runs (spin-polarised): from 2.3 min (56 atoms, 49 k-points, cell with vacuum) to 8.7 min (84 atoms, 35 k-points, cell with vacuum) on 16 vCPUs (AMD EPYC), summing to 27 min.", "Together these used 21 vCPU-hours.", "These runs were for 6 cuts of its faces together."]}}